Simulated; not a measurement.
{"reaction": "AsI3 + NH3 → AsI2(NH2) + HI", "what": "Exchange of I in arsenic triiodide with NH3, in the gas", "ligands": {"NH2": "amido"}, "about": "Each species is calculated as one uncharged molecule in vacuum, in its lowest form found, whatever its form in a real solid, liquid or vapour. Molecules are chosen to fill series, and some have never been made.", "series": ["Exchange of I in MI3 with NH3, in the gas", "Exchange of X in AsX3 with NH3, in the gas"], "method": {"program": "The DFT code, in Gaussian basis sets, with all electrons and scalar relativity (X2C).", "structures": "Shapes, conformers and spins were searched with the learned potential OrbMol-v2. The lowest few of each spin were then relaxed in PBE0-D3(BJ), which also gave the harmonic vibrations. That used x2c-TZVPPall on C and H, and the energies' basis on other atoms.", "energies": "Single points on those structures, each with a search for lower electronic states, in x2c-TZVPPall (quadruple zeta from K on) with added diffuse functions, and with no counterpoise correction. Open shells are unrestricted, and so is a singlet where that lowers it. Each species has the spin that is lowest in ωB97M-V, which is the main method. ωB97M(2) is a double hybrid.", "CCSD(T)": "On restricted Hartree–Fock orbitals, in x2c-TZVPPall, plus MP2's change on going to x2c-QZVPPall with added diffuse functions. Hf to Hg instead have cc-pwCVTZ-PP and cc-pwCVQZ-PP, with core potentials. The valence is correlated, with any shells just under it, and the rest is frozen. It isn't extrapolated to a complete basis.", "thermal_terms": "An ideal gas at 1 bar, of rigid rotors with PBE0-D3(BJ)'s unscaled harmonic vibrations. The entropy of modes under about 100 cm⁻¹ is damped by Grimme's formula. Only one conformer counts, so entropies and free energies of floppy molecules are rough. All the methods share these terms, and the spin–orbit shift.", "charges_and_bond_orders": "Intrinsic charges and spin populations come from the DFT code's own form of intrinsic atomic orbitals, and bond orders are Wiberg–Mayer indices in similar orbitals.", "spin_orbit_coupling": "Its shift is that of self-consistent two-component PBE0, in a triple-zeta basis with spin–orbit core potentials on heavy atoms. A light degenerate radical has its first-order lowering instead, and a free F, Cl or Br atom has its hydride's shift plus that lowering (an atom's from the DFT code's built-in PBE atom)."}, "check_against_measurements": "This reaction counts as unchecked, as the check had too few cases like it. On 30 measured exchange enthalpies (nearly all the mean, per ligand, of replacing all of a centre's halides, methyls or hydrides with HF or water), ωB97M-V is off by a mean of 5 kJ/mol (11%), and passes the marks that were set beforehand.", "check_of_the_search": "Of 139 random reactions that were searched again, with 2.5 times the effort and other random starts, 0 of 263 species and 2 of 32 saddles came out over 4 kJ/mol lower. The largest fall in a barrier was 41 kJ/mol (13%). The reaction enthalpies moved by a mean of 0.1 kJ/mol (0.04%). That leaves out 1 whose repeat hadn't ended.", "products_less_reactants": {"enthalpy_at_298_K_kJ_per_mol": {"ωB97M-V": 56.8, "PBE0-D3(BJ)": 67.6, "r²SCAN-D4": 63.9, "ωB97M(2)": 60.5, "CCSD(T)": 61.7}, "agreement": "The 5 values agree on its sign. They span 11 kJ/mol, or 19% of ωB97M-V's.", "its_parts_kJ_per_mol": {"ωB97M-V electronic energy": 65.6, "spin–orbit shift": 2.4, "PBE0-D3(BJ) zero-point energy": -9.8, "heating to 298 K": -1.4}, "PBE0-D3(BJ)_entropy_at_298_K_J_per_mol_K": 13, "ωB97M-V_Gibbs_energy_at_1_bar_kJ_per_mol": {"298 K": 53, "500 K": 49, "700 K": 43}, "D3(BJ)_dispersion's_part_of_PBE0's_value_kJ_per_mol": 2.7}, "barrier": {"path": "One step, in the reactant's spin, in which one molecule of the co-reactant binds to the centre, and passes a hydrogen to the leaving ligand's donor atom. No other mechanism was searched, and one may be faster. Any complex of the two reactants isn't calculated here. Where a Lewis acid meets a base such as NH3 or H2O, the barrier from their complex can be higher by 100 kJ/mol or more.", "search": "It's the lowest found in 16 tries with the learned potential OrbMol-v2, refined in PBE0-D3(BJ). It was followed downhill to both sides in PBE0-D3(BJ) too.", "check_against_measurements": "This kind of step is unchecked, as the check had no such case. A check on 9 measured activation energies (of β-hydride elimination from alkyls of B, Al and Ga, and of the decay of SiH4, Si2H6 and GeH4) missed its marks, as only 5 gave a saddle in PBE0. With ωB97M-V added for such saddles, 9 of the same cases give one, and ωB97M-V is off by a mean of 10 kJ/mol (6.3%), and most on Si2H6, whose saddle lies under its products. Its changes between like molecules are 83% off, and too few are clear for a verdict.", "notes": ["In enthalpy the saddle lies below the separate products, so parting those takes more than this barrier."], "from_the_separate_reactants_to_the_saddle_without_tunnelling": {"enthalpy_at_298_K_kJ_per_mol": {"ωB97M-V": 55.2, "PBE0-D3(BJ)": 49.6, "r²SCAN-D4": 46.5, "ωB97M(2)": 55.7, "CCSD(T)": 56.0}, "agreement": "The 5 values agree on its sign. They span 10 kJ/mol, or 17% of ωB97M-V's.", "its_parts_kJ_per_mol": {"ωB97M-V electronic energy": 64.4, "spin–orbit shift": 2.7, "PBE0-D3(BJ) zero-point energy": -6.9, "heating to 298 K": -5.0}, "PBE0-D3(BJ)_entropy_at_298_K_J_per_mol_K": -137, "ωB97M-V_Gibbs_energy_at_1_bar_kJ_per_mol": {"298 K": 96, "500 K": 125, "700 K": 152}, "D3(BJ)_dispersion's_part_of_PBE0's_value_kJ_per_mol": -8.5}, "saddle_in_PBE0-D3(BJ)": {"imaginary_wavenumber_cm⁻¹": 226, "breaking": [{"bond": "N–H", "length_Å": 1.508, "order": 0.28}, {"bond": "As–I", "length_Å": 3.954, "order": 0.03}], "forming": [{"bond": "I–H", "length_Å": 1.758, "order": 0.69}, {"bond": "As–N", "length_Å": 1.886, "order": 0.87}], "moving_hydrogen's_intrinsic_charge_e": 0.14, "centre's_intrinsic_charge_e": 0.57, "atoms_Å": "As 0.000 0.000 0.000; I 0.103 -2.252 -1.235; I 0.507 3.913 0.264; I 1.796 -0.284 1.766; N 1.067 1.041 -1.156; H 0.931 2.421 -0.564; H 2.027 0.719 -1.211; H 0.670 1.067 -2.090"}}, "rates": {"method": "Transition-state theory for this one path, with no tunnelling or recrossing, for a free precursor molecule in 100 Pa of the co-reactant. It's capped where the step or its reverse would outrun the collisions of hard spheres 5 Å across. Where the two bind by over about 90 kJ/mol, most of the precursor can be held as their complex, and reacts more slowly than this. It's the forward rate alone, in the high-pressure limit, so a small molecule at a reactor's pressure can be far slower, and a surface far faster. The rates aren't checked against measurements, and an error of 10 kJ/mol changes one 8-fold at 300 °C. The methods share their entropies, whose error can be tenfold too, and isn't in the spread.", "200 °C": {"log10_of_the_rate_per_s": {"ωB97M-V": -3.3, "PBE0-D3(BJ)": -2.7, "r²SCAN-D4": -2.4, "ωB97M(2)": -3.4, "CCSD(T)": -3.4}, "spread_across_methods_in_powers_of_ten": 1.1, "in_ωB97M-V": {"set_by": "the saddle", "ΔH_kJ_per_mol": 56, "log10_of_the_prefactor_of_exp(−ΔH/RT)_per_s": 2.8}}, "300 °C": {"log10_of_the_rate_per_s": {"ωB97M-V": -2.2, "PBE0-D3(BJ)": -1.7, "r²SCAN-D4": -1.4, "ωB97M(2)": -2.3, "CCSD(T)": -2.3}, "spread_across_methods_in_powers_of_ten": 0.9, "in_ωB97M-V": {"set_by": "the saddle", "ΔH_kJ_per_mol": 57, "log10_of_the_prefactor_of_exp(−ΔH/RT)_per_s": 3.0}}, "400 °C": {"log10_of_the_rate_per_s": {"ωB97M-V": -1.4, "PBE0-D3(BJ)": -1.0, "r²SCAN-D4": -0.7, "ωB97M(2)": -1.4, "CCSD(T)": -1.5}, "spread_across_methods_in_powers_of_ten": 0.7, "in_ωB97M-V": {"set_by": "the saddle", "ΔH_kJ_per_mol": 58, "log10_of_the_prefactor_of_exp(−ΔH/RT)_per_s": 3.1}}}, "species": [{"species": "AsI3", "name": "arsenic triiodide", "formula": "AsI3", "spin": "singlet", "starts_relaxed": {"by the learned potential": 16, "by DFT, until clearly higher": 3}, "in_PBE0-D3(BJ)": {"bonds_to_the_centre": [{"ligand": "I", "count": 3, "distances_Å": {"As–I": 2.552}, "bond_order": 0.99, "relaxed_force_constant_N_per_m": 147, "ligand's_intrinsic_charge_e": -0.1}], "angles_degrees": {"I–As–I": [101, 102]}, "centre's_charge_e": {"intrinsic": 0.32, "Bader": 0.61}, "dipole_moment_D": 0.71, "highest_filled_level_eV": -7.53, "orbital_gap_eV": 4.5, "zero_point_energy_kJ_per_mol": 5.5, "entropy_at_298_K_J_per_mol_K": 380, "strongest_harmonic_infrared_bands_[cm⁻¹,km/mol]": [[236, 77]], "atoms_Å": "As 0.000 0.000 0.000; I 2.029 -1.371 -0.718; I 1.026 2.323 0.260; I -0.261 -0.712 2.437"}}, {"species": "NH3", "name": "ammonia", "formula": "H3N", "smiles": "N", "spin": "singlet"}, {"species": "AsI2(NH2)", "name": "aminodiiodoarsine", "formula": "H2AsI2N", "spin": "singlet", "starts_relaxed": {"by the learned potential": 24, "by DFT, until clearly higher": 3}, "in_PBE0-D3(BJ)": {"bonds_to_the_centre": [{"ligand": "I", "count": 1, "distances_Å": {"As–I": 2.602}, "bond_order": 0.89, "relaxed_force_constant_N_per_m": 127, "ligand's_intrinsic_charge_e": -0.22}, {"ligand": "I", "count": 1, "distances_Å": {"As–I": 2.55}, "bond_order": 0.98, "relaxed_force_constant_N_per_m": 155, "ligand's_intrinsic_charge_e": -0.13}, {"ligand": "NH2", "count": 1, "distances_Å": {"As–N": 1.822}, "bond_order": 1.0, "relaxed_force_constant_N_per_m": 303, "ligand's_intrinsic_charge_e": -0.23}], "angles_degrees": {"I–As–I": [101], "I–As–N": [96, 104]}, "centre's_charge_e": {"intrinsic": 0.58, "Bader": 0.98}, "dipole_moment_D": 1.9, "highest_filled_level_eV": -7.36, "orbital_gap_eV": 4.95, "zero_point_energy_kJ_per_mol": 72.3, "entropy_at_298_K_J_per_mol_K": 379, "strongest_harmonic_infrared_bands_[cm⁻¹,km/mol]": [[229, 32], [252, 40], [587, 263], [1563, 39], [3640, 30]], "atoms_Å": "As 0.000 0.000 0.000; I 1.044 -2.234 0.830; I 1.824 1.654 0.662; N -1.159 0.463 1.327; H -0.741 0.623 2.234; H -1.923 -0.198 1.412"}}, {"species": "HI", "name": "hydrogen iodide", "formula": "HI", "smiles": "I", "spin": "singlet"}], "run_times": ["search over shapes, conformers and spins, with the learned potential OrbMol-v2, 4 runs (2 to 6 atoms): 10 to 23 s each on 4 vCPUs (AMD EPYC).", "PBE0-D3(BJ) relaxations and vibrations, in the DFT code, 4 runs (2 to 6 atoms): 7 to 698 s each on 4 vCPUs (AMD EPYC).", "single points in four functionals, with PBE0's charges and bond orders, in the DFT code, 4 runs (2 to 6 atoms): 8 to 138 s each on 4 vCPUs (AMD EPYC).", "PBE0 single points without and with spin–orbit coupling, in the DFT code, 5 runs (2 to 8 atoms): 3 to 21 s each on 4 vCPUs (AMD EPYC).", "CCSD(T) in a triple-zeta basis, and MP2 in a quadruple-zeta one, in the DFT code, 3 runs (4 to 8 atoms): 29 to 129 s each on 16 vCPUs (AMD EPYC).", "CCSD(T) in a triple-zeta basis, and MP2 in a quadruple-zeta one, in the DFT code, 2 runs (2 to 4 atoms): 3 s each on 4 vCPUs (AMD EPYC).", "search for the saddle point, with the learned potential OrbMol-v2 (8 atoms): 89 s on 4 vCPUs (AMD EPYC).", "PBE0-D3(BJ) saddle search and vibrations, in the DFT code (8 atoms): 786 s on 8 vCPUs (AMD EPYC).", "single points in four functionals, with PBE0's charges and bond orders, in the DFT code (8 atoms): 115 s on 8 vCPUs (AMD EPYC)."]}